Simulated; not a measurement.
{"formula": "MgCd2S3", "space_group": "Imm2", "property": "point defect", "of": {"defect": "N on S's site", "site": ["S", "2b", 0, 0.5, 0.2676]}, "method": {"name": "HSE06 supercell at one k-point, with the atoms held where r²SCAN left them after a search in PBEsol, and corrected for its size", "program": "VASP 6.6.1, with our DFT code for the band gap and the permittivities, and pydefect 0.10.1 for the correction", "known_error": "Only two deep acceptors' levels were checked, which were 0.06 and 0.13 eV deeper than measured; it binds localised holes less deeply than our study in r²SCAN, by up to 2 eV in the widest gaps."}, "notes": ["VASP then ran HSE06 on six of the defect's structures and on the perfect cell, with the atoms held. Those are the states that were stable in r²SCAN or might become so, and the hybrid hasn't tested any other charge. The valence-band top is the perfect cell's highest level, moved by r²SCAN's step from its k-point to the true top, and the gap of 2.8 eV is HSE06's by our DFT code.", "Each charge's spin was chosen at a k-point that splits degenerate levels, and in PBEsol unless another came close there, so a higher one may be the true one. Only the nearest neighbours are listed, so longer bonds may be left out.", "The remaining notes are on the crystal's structure and ground state.", "The gap in r²SCAN is typically 20 to 30% too narrow, by our tests."], "caution": "Some of these results are doubtful; see the notes after them.", "values": {"host_band_gap_eV": 2.78, "stable_charges": [3, 2, 1, -1], "further_charges_may_be_stable": true, "transition_levels": [{"charges": "+3/+2", "above_valence_band_eV": 0.1, "below_conduction_band_eV": 2.68}, {"charges": "+2/+1", "above_valence_band_eV": 0.59, "below_conduction_band_eV": 2.19}, {"charges": "+1/-1", "above_valence_band_eV": 0.81, "below_conduction_band_eV": 1.97}]}, "structure": {"cell": {"a": 4.107, "b": 12.308, "c": 5.796}, "sites": [["Mg", "2a", 0, 0, 0], ["Cd", "4d", 0, 0.3347, 0.0031], ["S", "2b", 0, 0.5, 0.2676], ["S", "4d", 0, 0.162, 0.2444]], "relaxed_in": "r²SCAN", "starting_structure": "a calculated one from the Alexandria database"}, "ground_state": {"method": "r²SCAN", "program": "our DFT code", "energy_above_hull_meV_per_atom": 12, "magnetic_order": "none"}, "notes_on_the_results": {"notes": ["Charges from +3 to −1 were calculated, in a supercell of 48 atoms whose images lie 10.1 Å apart. There, at one mean-value k-point, away from Γ, VASP relaxed 21 defect structures with PBEsol, and then, with r²SCAN, the best at each charge that the defect held. A relaxation stops, often at its first step in the second functional, once it is predicted to gain under 4 meV more in the first or 8 meV in the second, and that gain is counted. One that runs out of steps may have up to 50 meV left. The size correction (after Kumagai and Oba) uses a static permittivity of 7.9 to 8.0 by axis. Of two sites it is on the one that is lowest at a charge of −1, by 0.15 eV in PBEsol. Its other charges were started only there, and on another site its levels may differ.", "As the Fermi level rises through the gap, the defect's charge goes from +3 to +2, then +1, then −1. (+3/+2) lies 0.10 eV above the valence-band top and 2.68 eV below the conduction-band bottom. (+2/+1) lies 0.59 eV above the valence-band top and 2.19 eV below the conduction-band bottom. (+1/−1) lies 0.81 eV above the valence-band top and 1.97 eV below the conduction-band bottom. It takes more than one electron at once, but there the charge 0 lies 0.05 eV higher, so near that a negative U isn't shown.", "Counting from the valence-band top, the study from r²SCAN's energies, in the same gap, has (+3/+2) at 0.07 eV; (+2/0) unsettled at 0.46 eV; (0/−1) at 0.88 eV. That study's energy at a charge of 0 isn't plain r²SCAN's, whose self-interaction tends to spread a carrier. The trapped hole's energy is taken from its orbital, as calculated in the same structure without that carrier.", "At a charge of −1, it has 2 Mg at 2.02 Å and 2 Cd at 2.18 Å, where S had 2 Mg at 2.46 Å and 2 Cd at 2.55 Å. At a charge of +1, it has 1 S at 1.78 Å, 2 Mg at 2.09 Å and 1 Cd at 2.27 Å, where S had 2 Mg at 2.46 Å and 2 Cd at 2.55 Å (of which 1 Cd is now 4.27 Å away), and lies 1.1 Å off the site, and one S atom has moved 1.2 Å towards the defect's site. At a charge of +2, with one unpaired electron and 71% of the atoms' spin on one N, it has 1 S at 1.65 Å and 2 Mg at 2.06 to 2.11 Å, where S had 2 Mg at 2.46 Å and 2 Cd at 2.55 Å (of which 2 Cd are now 3.77 to 4.54 Å away), and lies 1.5 Å off the site, and one S atom has moved 1.0 Å towards the defect's site. At a charge of +3, with two unpaired electrons and 90% of the atoms' spin on one N and one S, it has 1 S at 1.56 Å and 2 Mg at 2.12 to 2.21 Å, where S had 2 Mg at 2.46 Å and 2 Cd at 2.55 Å (of which 2 Cd are now 3.78 to 4.47 Å away), and lies 1.4 Å off the site, and one S atom has moved 1.3 Å towards the defect's site.", "With self-interaction taken out, the study in r²SCAN traps a hole 0.88 eV from the valence-band top, at a charge of 0. Methods can differ by half an eV or more on such a carrier, even on one structure.", "That near the valence-band top, and at so high a charge, (+3/+2) may not lie in the gap at all, given the error of the correction for the cell's size.", "HSE06 often makes so wide a gap too narrow, by a few tenths of an eV or, in the widest, by over 2 eV, so levels may lie further from one edge or both than is given, and one just inside the true gap may be missed.", "Another form of this crystal is 5 meV per atom lower, so this one may be unstable to a distortion that this supercell can't hold."]}, "run_times": {"this_property": ["Our DFT code, r²SCAN single point (6 atoms, 64 k-points): 7 s on 4 vCPUs (AMD EPYC).", "Our DFT code, HSE06 single point (6 atoms, 72 k-points): 27 s on 16 vCPUs (AMD EPYC).", "Our DFT code, r²SCAN single point with band energies (6 atoms, 135 k-points, bands at 4 k-points): 7 s on 4 vCPUs (AMD EPYC).", "Our DFT code, r²SCAN DFPT Γ-point phonons, permittivity and Born charges with their ground state (6 atoms, 120 k-points, further k-points of its own for the field's response): 30 s on 16 vCPUs (AMD EPYC).", "pydefect, finite-size charge corrections, 34 runs: 2 to 3 s each on 4 vCPUs (AMD EPYC), summing to 80 s.", "Its runs, timed or not, include those on the perfect crystal, and the semilocal search for the defect's structures."]}}